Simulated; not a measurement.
{"film": "amorphous Sn–Zn oxide (Sn:Zn = 1:2)", "defect": "one added H", "series": "Added H atoms in amorphous Sn–Zn oxide (Sn:Zn = 1:2), from site to site", "method": "Plane-wave PAW DFT in our DFT code, at the one k-point (¼, ¼, ¼) and at the film's own fixed lattice. r²SCAN found the structures, with the middle of a smooth cutoff at 330 eV in the searches and then at 540 eV. HSE06, DD-PBE0 and HISS are single points at those structures, at 510 eV. DD-PBE0 has 1/ε∞ = 0.269 of exact exchange, by the film's calculated ε∞, and HISS is a double range-separated hybrid. An even number of electrons was relaxed without spin, and then tested for a lower magnetic state in r²SCAN, but in the hybrids only at saddles with a narrow gap. \"HSE06, relaxed\" is no single point, but has each structure converged again in HSE06. At each charge DFT relaxed starting structures about the site, and for a full shell that stayed there a learned potential proposed more. The lowest form at the site was taken, which needn't be the lowest in the cell. Where hops were searched, it then settled, step by step, into any lower minimum that it reaches with its electrons kept, either over less than 0.2 eV or, if that minimum is no hop away, by a way no higher than its lowest hop. Values are for the settled form unless they say otherwise. H was searched throughout one sphere, of radius 3.5 Å about an O, so its forms lie at different places. At +1 it's a hydroxyl. At −1 it was searched as H⁻ on metal, and separately as a hydroxyl beside two electrons that metals trap within 4.2 Å of the H, and a level takes the lower of those in each method unless it says otherwise. That second search mostly began by drawing two metals together as the O between them made way, or by making room for a lone pair on any Sn, Sb or Ge. It had no learned potential, hops or settling, so how fast its form arises is unknown, and charge 0 wasn't started from it. A hop moves an O or H by over 1.5 Å to another site, or changes what an H is bonded to. It keeps any trapped electrons at every minimum and saddle on its way, and in r²SCAN has a barrier back of at least 0.15 eV. Its barrier is r²SCAN's highest saddle over the start, with no zero-point energy or correction for images. Where it has several, those within 0.1 eV of that one were tested too, and some lower ones, as where its prefactor is large. Its rate adds the waiting time over any of them that lengthens the wait by a quarter or more in some method. An untested one may still be the slowest. A rate is along that one way, and counts no time in any minimum but the start. A hop's end may fall further. A single hop may be undone, so these aren't the activation energies of diffusion. Climbing-image nudged elastic bands (NEBs) ran towards the likeliest neighbouring minima. A saddle was sought at each hump, and any that converged was relaxed down both sides, until saddles, or NEBs with no hump, joined the two ends, or a few rounds had run. The lowest hops found are given, with each sort of end in turn. Rates are from harmonic transition-state theory with quantum modes and no thermal expansion, times Skodje and Truhlar's tunnelling factor for a parabolic barrier. A prefactor is one saddle's rate divided by exp(−barrier/kT), so it includes the zero-point energy, which the barrier leaves out. Every method's rate has r²SCAN's prefactor, in which any other mode within 15 cm⁻¹ of zero counts as 15. The modes are the whole cell's, at the lower cutoff. Structures and charges are r²SCAN's. A metal counts as bonded to O and to H within 2.6 and 2.35 Å for Sn and 2.5 and 2.25 Å for Zn. A bond to O is broken or made if it passes that by 0.15 Å on both sides. Coordinates are in Å from the O, the vacant site, the H or the middle of two H.", "film's_making": "The film is modelled by 6 cubic and periodic cells of 154 atoms, with no surface and no hydrogen of their own. They're fully oxidised (Sn at +4, Zn at +2), so no cation dopes them, and they have no carriers. A learned potential cooled each from a melt, at 30 K/ps from 1,900 to 700 K, at no pressure. Its cations began mixed at random, and cells so small can't show whether they would separate. 1 more of this film's cells was dropped for beginning to crystallise. r²SCAN relaxed the cells to zero pressure, though a cube keeps a shear stress, mostly of 1 to 2 GPa, and aged them: it put a vacancy (neutral, and +2) or a proton at each O, or a hydride beside each metal atom, relaxed, undid that and relaxed again, and kept forms that were over 0.04 eV lower with no O–O or metal–metal bond. A wider search can still find lower ones. A sputtered or ALD film isn't made so, and its structure may differ.", "known_errors": "A random sample of defects was repeated, across some tens of amorphous oxides of In or Sn with various other cations. At the same structures, 55 r²SCAN barriers differed in VASP by 0.04 eV (root mean square; 5% of their mean). Against the RPA at the same structures, 227 barriers differed by 14% of their mean in r²SCAN, 8% in HSE06, 7% in DD-PBE0 and 18% in HISS (root mean squares). On average r²SCAN's were 7% lower, and HISS's 7% higher. The following tests are of the same methods in amorphous In–Ga–Zn oxides, and not in this film. At 34 sites r²SCAN's search was repeated with twice the effort and another seed. Of their 50 lowest barriers, 37 stayed within 0.05 eV. The rest moved by a median of 24%, and three several-fold, mostly as the defect began in another form. At the full cutoff and with opposite finite differences, 12 hops' r²SCAN prefactors moved by 0.08 of a decade (root mean square; 20%), but the harmonic approximation itself wasn't tested. Converged again in cells eight times as large, in r²SCAN at the lower cutoff, 61 barriers moved by 0.10 eV (root mean square; 12% of their mean), and most where the defect rearranges the film widely. Nine more had saddles whose filled level lay over r²SCAN's conduction edge or within 0.3 eV of it, and at least four of those ionised. Even with their electrons kept at the defect, the nine fell by 25% on average (17% in HSE06 at those structures), and two by over 75%. ", "lab_check": "Nothing that this method gives for defects in this film has been checked against measurements. Against six measured amorphous oxides with Sn or Mg, HSE06's gaps were on average 31% too narrow, and HISS's and DD-PBE0's 12 and 15% off (root mean squares). What follows is of the same method in oxides of In, Ga and Zn alone. We found no measurement of single hops in a film, or of H⁻'s, so only H⁺'s long-range diffusion was tested. For H⁺ in crystalline In₂O₃, HSE06's diffusivity at 450 °C was 6 times the measured one, within our bar of 30 times, but its activation energy was 44% (0.21 eV) too high, which misses our bar of 25%. In amorphous InGaZnO₄, HSE06's diffusivity (a geometric mean of eight cells) was off from four measured ones by a factor of 12 (from the logarithms' root mean square), within the bar of 30, being about 12 times too low at 100 °C and 19 times too high at 400. Its activation energy was 54% (0.44 eV) over the slope through those four, which misses the bar of 25%, and the other methods' were 46 to 68% over. The search was widened after the first comparison, in which HSE06 had a factor of 14 and 61%. The four are from one study, by way of a later paper's figure, of films rich in H whose ratio we took to be 1:1:1, and don't lie on one line: deuterium's slope up to 200 °C is 0.89 eV, and H's from 300 °C is 1.29. In crystalline ZnO, where we set no bar as measured slopes disagree, HSE06's diffusivity at 300 °C was about 85 times two measured ones, which traps may lower. Models of films' anneals and transistors' drift that were built on like calculations have missed their tests against measurements.", "cell": {"atoms": "Sn22 Zn44 O88", "side_Å": 12.36, "film's_density_g/cm³": 5.98}, "site": "cell 1, site 77, an O that was chosen at random, apart from its cell's others", "charges": [{"charge": "+1", "start": {"hydrogen_is": "a hydroxyl", "hydrogen": [{"nearest_O_Å": 0.978, "next_O_Å": 1.71, "between_those_O_Å": 2.65, "nearest_O's_metals": "Sn at 2.04 Å (6 O), Zn at 2.15 Å (5 O)", "Bader_charge_e": 0.6}]}, "search": "33 relaxations at neighbouring places, 45 NEBs and 47 saddles", "hops": [{"hop": "the proton moves to another O", "saddles_on_the_way": 5, "H_moves_Å": [2.89], "film's_change": {"furthest_move": "Zn by 1.65 Å", "move_over_0.5_Å": "1 Zn and 3 O", "bonds_broken": "2 Zn–O", "bonds_made": "1 Sn–O and 3 Zn–O"}, "saddle": {"its_unstable_mode_moves_most": "H", "hydrogen": [{"nearest_O_Å": 1.229, "next_O_Å": 1.26, "between_those_O_Å": 2.42, "nearest_O's_metals": "Zn at 1.94 Å (4 O), Sn at 2.10 Å (6 O)", "Bader_charge_e": 0.59}], "atoms_within_3.5_Å_of_the_moving_H_xyz": "H 0.00 0.00 0.00; O -0.23 0.58 1.06; O 0.27 -1.03 -0.68; Zn 1.60 0.27 1.58; Sn -0.31 -2.04 1.04; Zn -2.23 0.17 -0.70; O -1.22 1.77 -1.01; O -2.20 -1.47 0.37; Sn -0.85 2.58 0.78; Zn 0.12 1.84 -2.33; O 1.13 -1.50 2.33; Zn 0.23 -1.61 -2.59; O 1.17 3.09 0.63; O 3.30 0.43 0.81", "imaginary_wavenumber_cm⁻¹": 1211}, "end": {"hydrogen_is": "a hydroxyl", "hydrogen": [{"nearest_O_Å": 0.975, "next_O_Å": 2.08, "between_those_O_Å": 3.0, "nearest_O's_metals": "Zn at 2.01 Å (4 O), Sn at 2.15 Å (6 O)", "Bader_charge_e": 0.58}]}, "end_over_the_start_eV": {"r²SCAN": 0.21, "HSE06": 0.3, "DD-PBE0": 0.32, "HISS": 0.44}, "barrier_eV": {"r²SCAN": 0.96, "HSE06": 1.04, "DD-PBE0": 1.06, "HISS": 1.24, "HSE06, relaxed": 1.04}, "barrier's_range_across_methods": {"eV": 0.28, "percent_of_their_mean": 27}, "zero-point_change_eV": -0.16, "other_saddles_that_slow_it": [{"over_r²SCAN's_highest_eV": {"r²SCAN": -0.28, "HSE06": -0.33, "DD-PBE0": -0.35, "HISS": -0.49}, "imaginary_wavenumber_cm⁻¹": 166, "zero-point_change_eV": -0.02, "prefactor_THz": {"100 °C": 9.1, "250 °C": 8.7, "400 °C": 8.7}}], "rates": {"100 °C": {"prefactor_THz": 4600.0, "log10_of_the_rate_per_second": {"r²SCAN": 2.7, "HSE06": 1.7, "DD-PBE0": 1.4, "HISS": -1.1, "HSE06, relaxed": 1.7}, "range_in_decades": 3.8, "H's_rate_over_D's": 5.1}, "250 °C": {"prefactor_THz": 900.0, "log10_of_the_rate_per_second": {"r²SCAN": 5.6, "HSE06": 4.9, "DD-PBE0": 4.7, "HISS": 3.0, "HSE06, relaxed": 4.9}, "range_in_decades": 2.6, "H's_rate_over_D's": 2.9}, "400 °C": {"prefactor_THz": 410.0, "log10_of_the_rate_per_second": {"r²SCAN": 7.3, "HSE06": 6.8, "DD-PBE0": 6.6, "HISS": 5.3, "HSE06, relaxed": 6.8}, "range_in_decades": 2.0, "H's_rate_over_D's": 2.1}}, "notes": ["At the end, relaxing in HSE06 led to another structure, with a move of 0.6 Å, so that has no value.", "Its rates, and H's over D's (in r²SCAN), count the other saddle given too, while the barrier and the prefactor beside them are those of r²SCAN's highest alone. A height over it is from single points at both saddles, as the search left them, with spin tested only at a narrow gap. Relaxed HSE06 takes HSE06's."]}, {"hop": "the proton moves to another O", "saddles_on_the_way": 1, "H_moves_Å": [2.44], "film's_change": {"furthest_move": "Zn by 1.37 Å", "move_over_0.5_Å": "1 Zn and 3 O", "bonds_broken": "2 Zn–O", "bonds_made": "2 Zn–O"}, "saddle": {"its_unstable_mode_moves_most": "H", "hydrogen": [{"nearest_O_Å": 0.98, "next_O_Å": 1.96, "between_those_O_Å": 2.65, "nearest_O's_metals": "Sn at 2.04 Å (5 O), Sn at 2.09 Å (6 O)", "Bader_charge_e": 0.61}], "atoms_within_3.5_Å_of_the_moving_H_xyz": "H 0.00 0.00 0.00; O -0.06 -0.95 0.24; O -1.53 1.20 -0.31; Zn -0.30 0.69 -2.04; O 0.39 1.29 1.79; O 1.56 0.57 -1.62; Sn 0.05 -0.62 2.30; Sn -1.49 -1.82 -0.94; Zn -1.33 2.09 1.57; O -0.81 -1.06 -2.69; Zn 2.31 1.46 1.57; O 2.27 -0.64 2.14; Zn 1.77 2.47 -1.65", "imaginary_wavenumber_cm⁻¹": 348}, "end": {"hydrogen_is": "a hydroxyl", "hydrogen": [{"nearest_O_Å": 1.017, "next_O_Å": 1.63, "between_those_O_Å": 2.63, "nearest_O's_metals": "Sn at 2.06 Å (5 O), Sn at 2.10 Å (6 O)", "Bader_charge_e": 0.64}]}, "end_over_the_start_eV": {"r²SCAN": 0.87, "HSE06": 0.89, "DD-PBE0": 0.9, "HISS": 0.96, "HSE06, relaxed": 0.89}, "barrier_eV": {"r²SCAN": 1.18, "HSE06": 1.22, "DD-PBE0": 1.22, "HISS": 1.26, "HSE06, relaxed": 1.22}, "barrier's_range_across_methods": {"eV": 0.08, "percent_of_their_mean": 6}, "zero-point_change_eV": -0.02, "rates": {"100 °C": {"prefactor_THz": 11.0, "log10_of_the_rate_per_second": {"r²SCAN": -3.0, "HSE06": -3.4, "DD-PBE0": -3.5, "HISS": -4.0, "HSE06, relaxed": -3.5}, "range_in_decades": 1.0, "H's_rate_over_D's": 1.4}, "250 °C": {"prefactor_THz": 9.8, "log10_of_the_rate_per_second": {"r²SCAN": 1.6, "HSE06": 1.3, "DD-PBE0": 1.2, "HISS": 0.8, "HSE06, relaxed": 1.2}, "range_in_decades": 0.7, "H's_rate_over_D's": 1.3}, "400 °C": {"prefactor_THz": 9.6, "log10_of_the_rate_per_second": {"r²SCAN": 4.1, "HSE06": 3.9, "DD-PBE0": 3.8, "HISS": 3.5, "HSE06, relaxed": 3.8}, "range_in_decades": 0.6, "H's_rate_over_D's": 1.3}}}, {"hop": "the proton moves to another O", "saddles_on_the_way": 5, "at_the_highest": "H turns on its O", "H_moves_Å": [2.92], "film's_change": {"furthest_move": "Zn by 1.55 Å", "move_over_0.5_Å": "2 Zn and 4 O", "bonds_broken": "1 Sn–O and 2 Zn–O", "bonds_made": "4 Zn–O"}, "saddle": {"its_unstable_mode_moves_most": "H", "hydrogen": [{"nearest_O_Å": 0.974, "next_O_Å": 2.32, "between_those_O_Å": 2.94, "nearest_O's_metals": "Sn at 2.18 Å (6 O), Sn at 2.20 Å (6 O)", "Bader_charge_e": 0.59}], "atoms_within_3.5_Å_of_the_moving_H_xyz": "H 0.00 0.00 0.00; O 0.26 0.15 0.93; O 0.59 1.50 -1.67; O -0.34 -2.21 -0.89; Sn 2.37 -0.37 0.67; Sn -1.66 0.97 1.61; O -2.36 0.92 -0.40; Zn -2.11 -0.63 -1.47; Zn 0.92 2.48 0.23; O 2.20 -0.87 -1.27; Sn 0.79 -1.55 -2.50; O 2.66 1.54 0.04; O -0.92 2.77 1.01; Zn 0.67 -3.13 0.45; O -2.25 -0.84 2.24; Zn 2.41 0.96 -2.06; O 2.19 -2.25 1.37; O -1.11 -0.92 -3.12", "imaginary_wavenumber_cm⁻¹": 345}, "end": {"hydrogen_is": "a hydroxyl", "hydrogen": [{"nearest_O_Å": 0.989, "next_O_Å": 1.88, "between_those_O_Å": 2.84, "nearest_O's_metals": "Sn at 2.18 Å (6 O), Sn at 2.19 Å (6 O)", "Bader_charge_e": 0.6}]}, "end_over_the_start_eV": {"r²SCAN": 1.03, "HSE06": 1.12, "DD-PBE0": 1.14, "HISS": 1.27, "HSE06, relaxed": 1.12}, "barrier_eV": {"r²SCAN": 1.21, "HSE06": 1.3, "DD-PBE0": 1.31, "HISS": 1.45, "HSE06, relaxed": 1.3}, "barrier's_range_across_methods": {"eV": 0.24, "percent_of_their_mean": 19}, "zero-point_change_eV": -0.07, "other_saddles_that_slow_it": [{"over_r²SCAN's_highest_eV": {"r²SCAN": -0.06, "HSE06": -0.03, "DD-PBE0": -0.02, "HISS": 0.06}, "imaginary_wavenumber_cm⁻¹": 660, "zero-point_change_eV": -0.18, "prefactor_THz": {"100 °C": 3800.0, "250 °C": 1100.0, "400 °C": 610.0}}], "rates": {"100 °C": {"prefactor_THz": 160.0, "log10_of_the_rate_per_second": {"r²SCAN": -2.1, "HSE06": -3.3, "DD-PBE0": -3.5, "HISS": -5.5, "HSE06, relaxed": -3.3}, "range_in_decades": 3.4, "H's_rate_over_D's": 1.4}, "250 °C": {"prefactor_THz": 130.0, "log10_of_the_rate_per_second": {"r²SCAN": 2.5, "HSE06": 1.6, "DD-PBE0": 1.4, "HISS": 0.0, "HSE06, relaxed": 1.6}, "range_in_decades": 2.5, "H's_rate_over_D's": 1.4}, "400 °C": {"prefactor_THz": 120.0, "log10_of_the_rate_per_second": {"r²SCAN": 5.0, "HSE06": 4.3, "DD-PBE0": 4.2, "HISS": 3.0, "HSE06, relaxed": 4.3}, "range_in_decades": 2.0, "H's_rate_over_D's": 1.4}}, "notes": ["Its rates, and H's over D's (in r²SCAN), count the other saddle given too, while the barrier and the prefactor beside them are those of r²SCAN's highest alone. A height over it is from single points at both saddles, as the search left them, with spin tested only at a narrow gap. Relaxed HSE06 takes HSE06's."]}]}, {"charge": "−1", "start": {"hydrogen_is": "H on metal", "hydrogen": [{"nearest_O_Å": 2.608, "its_metals": "Zn at 1.59 Å (3 O), Zn at 1.68 Å (3 O)", "Bader_charge_e": -0.4}]}, "search": "61 relaxations at neighbouring places, 31 NEBs and 32 saddles", "ionising": "It can give electrons to the conduction band, as it becomes a hydroxyl. In r²SCAN the lowest such way found has its top 0.98 eV over the start. That is only an upper bound, and has no rate, since the band lies well over its true edge at this k-point.", "hops": [{"hop": "H moves among the metals", "saddles_on_the_way": 2, "H_moves_Å": [3.38], "film's_change": {"furthest_move": "O by 1.32 Å", "move_over_0.5_Å": "3 O and 3 Zn", "bonds_broken": "4 Zn–O", "bonds_made": "4 Zn–O"}, "saddle": {"its_unstable_mode_moves_most": "H", "hydrogen": [{"nearest_O_Å": 2.567, "its_metals": "Zn at 1.70 Å (4 O)", "Bader_charge_e": -0.44}], "atoms_within_3.5_Å_of_the_moving_H_xyz": "H 0.00 0.00 0.00; Zn 1.44 0.81 0.40; Zn -1.03 -1.87 -0.82; Zn -0.24 -0.86 2.28; O -0.14 -2.39 0.92; O -2.09 1.61 -0.27; O 0.29 2.12 1.60; O 2.19 -1.02 1.22; Zn 0.94 -0.39 -2.51; O 0.91 -2.00 -1.63; O 2.01 1.01 -1.60; O -1.97 0.17 2.32; O -2.40 -0.87 -1.81; Sn 1.79 -2.72 0.24; Sn -1.89 2.09 1.68", "imaginary_wavenumber_cm⁻¹": 92}, "end": {"hydrogen_is": "H on metal", "hydrogen": [{"nearest_O_Å": 2.429, "its_metals": "Zn at 1.67 Å (4 O), Zn at 1.80 Å (4 O)", "Bader_charge_e": -0.43}]}, "end_over_the_start_eV": {"r²SCAN": 0.19, "HSE06": 0.14, "DD-PBE0": 0.12, "HISS": 0.03, "HSE06, relaxed": 0.14}, "barrier_eV": {"r²SCAN": 0.4, "HSE06": 0.36, "DD-PBE0": 0.35, "HISS": 0.35, "HSE06, relaxed": 0.36}, "barrier's_range_across_methods": {"eV": 0.05, "percent_of_their_mean": 15}, "zero-point_change_eV": -0.03, "rates": {"100 °C": {"prefactor_THz": 18.0, "log10_of_the_rate_per_second": {"r²SCAN": 7.8, "HSE06": 8.5, "DD-PBE0": 8.5, "HISS": 8.5, "HSE06, relaxed": 8.4}, "range_in_decades": 0.7, "H's_rate_over_D's": 1.5}, "250 °C": {"prefactor_THz": 14.0, "log10_of_the_rate_per_second": {"r²SCAN": 9.3, "HSE06": 9.7, "DD-PBE0": 9.8, "HISS": 9.8, "HSE06, relaxed": 9.7}, "range_in_decades": 0.5, "H's_rate_over_D's": 1.3}, "400 °C": {"prefactor_THz": 12.0, "log10_of_the_rate_per_second": {"r²SCAN": 10.1, "HSE06": 10.4, "DD-PBE0": 10.5, "HISS": 10.5, "HSE06, relaxed": 10.4}, "range_in_decades": 0.4, "H's_rate_over_D's": 1.2}}}, {"hop": "from H on metal to a hydroxyl", "saddles_on_the_way": 1, "H_moves_Å": [1.75], "film's_change": {"furthest_move": "O by 0.60 Å", "move_over_0.5_Å": "1 O", "bonds_broken": "2 Zn–O", "bonds_made": "1 Zn–O"}, "saddle": {"its_unstable_mode_moves_most": "H", "hydrogen": [{"nearest_O_Å": 1.374, "next_O_Å": 2.94, "between_those_O_Å": 4.08, "nearest_O's_metals": "Zn at 1.94 Å (4 O), Sn at 1.99 Å (5 O), Zn at 2.24 Å (3 O)", "its_metals": "Zn at 1.73 Å (3 O), Zn at 1.82 Å (3 O)", "Bader_charge_e": 0.06}], "atoms_within_3.5_Å_of_the_moving_H_xyz": "H 0.00 0.00 0.00; O -1.35 -0.09 0.21; Zn 0.30 -1.25 1.17; Zn 1.80 0.25 -0.14; Sn -2.23 1.67 0.53; Zn -2.49 -0.89 -1.14; O 1.88 1.23 -1.88; O -0.76 2.28 1.73; O -1.21 -2.01 -1.93; O -0.41 -2.99 1.00; O -1.68 2.61 -1.24; O 1.26 -1.56 2.87", "imaginary_wavenumber_cm⁻¹": 1174}, "end": {"hydrogen_is": "a hydroxyl", "hydrogen": [{"nearest_O_Å": 0.975, "next_O_Å": 2.65, "between_those_O_Å": 2.78, "nearest_O's_metals": "Zn at 2.02 Å (4 O), Sn at 2.05 Å (5 O), Zn at 2.40 Å (3 O)", "Bader_charge_e": 0.57}], "trapped_electrons": {"of_the_highest_filled_level": "Zn with 3 O has 20% (and gains 0.56 e), Zn with 3 O has 19% (and gains 0.48 e)", "closest_of_those_metals": "Zn–Zn at 2.40 Å, against 3.11 in the perfect film"}}, "end_over_the_start_eV": {"r²SCAN": 0.28, "HSE06": 0.26, "DD-PBE0": 0.29, "HISS": 0.41, "HSE06, relaxed": 0.24}, "barrier_eV": {"r²SCAN": 0.88, "HSE06": 0.91, "DD-PBE0": 0.93, "HISS": 1.04, "HSE06, relaxed": 0.89}, "barrier's_range_across_methods": {"eV": 0.16, "percent_of_their_mean": 17}, "zero-point_change_eV": -0.06, "rates": {"100 °C": {"prefactor_THz": 610.0, "log10_of_the_rate_per_second": {"r²SCAN": 3.0, "HSE06": 2.6, "DD-PBE0": 2.2, "HISS": 0.8, "HSE06, relaxed": 2.8}, "range_in_decades": 2.2, "H's_rate_over_D's": 3.7}, "250 °C": {"prefactor_THz": 240.0, "log10_of_the_rate_per_second": {"r²SCAN": 5.9, "HSE06": 5.7, "DD-PBE0": 5.4, "HISS": 4.4, "HSE06, relaxed": 5.8}, "range_in_decades": 1.5, "H's_rate_over_D's": 2.2}, "400 °C": {"prefactor_THz": 160.0, "log10_of_the_rate_per_second": {"r²SCAN": 7.7, "HSE06": 7.4, "DD-PBE0": 7.3, "HISS": 6.5, "HSE06, relaxed": 7.6}, "range_in_decades": 1.2, "H's_rate_over_D's": 1.8}}, "notes": ["At the end, in r²SCAN, the highest filled level lies over the conduction edge or within 0.3 eV of it, so in a larger cell the band may take its electrons."]}], "notes": ["It also shifts to and from a neighbouring place, over less than 0.2 eV and with too low a barrier back to count as a hop."]}], "note_on_the_runs": "A run of rough relaxations has up to four, with the time of all and the steps of the longest.", "run_times": ["rough r²SCAN relaxations of a search, in our DFT code, 27 runs (155 atoms): 107 to 1,405 s each on 4 vCPUs (AMD EPYC, Intel Xeon).", "rough r²SCAN bands, with their saddles and descents, in our DFT code, 76 runs (155 atoms): 125 to 7,281 s each on 4 vCPUs (AMD EPYC, Intel Xeon).", "r²SCAN saddle search and single point, in our DFT code, 6 runs (155 atoms): 206 to 358 s each on 8 vCPUs (AMD EPYC, Intel Xeon).", "single points in HSE06, DD-PBE0, HISS, with the search for lower states, in our DFT code, 10 runs (155 atoms): 36 to 48 s each on one H100.", "HSE06 saddle search and single point, in our DFT code, 5 runs (155 atoms): 26 to 37 s each on one H100.", "r²SCAN relaxation and single point, in our DFT code, 5 runs (155 atoms): 143 to 579 s each on 8 vCPUs (AMD EPYC, Intel Xeon).", "HSE06 relaxation and single point, in our DFT code, 5 runs (155 atoms): 23 to 34 s each on one H100.", "the whole cell's rough r²SCAN force constants, by finite differences, in our DFT code, 9 runs (155 atoms): 142 to 180 s each on one H100.", "single points in r²SCAN, HSE06, DD-PBE0, HISS, with the search for lower states, in our DFT code, 4 runs (155 atoms): 40 to 61 s each on one H100."]}